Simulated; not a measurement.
{"formula": "Ni(SCN)2", "space_group": "C2/m", "property": "electric field gradients and quadrupole couplings", "method": {"name": "r²SCAN+rVV10", "program": "our DFT code", "known_error": "In our tests on 74 crystals, none a known magnet or with a U, 83 quadrupole couplings lay typically 10% from the measured ones, but small ones can be far off, and in four salts with nearly degenerate d orbitals Fe's Mössbauer splittings were mostly 1.6 to 3 times too large."}, "notes": ["The gradients are for atoms at rest. Vzz is the tensor's principal value of largest size. A coupling is the size of eQVzz/h, for the isotope's tabulated quadrupole moment Q (Stone, IAEA, INDC(NDS)-0833, 2021).", "The gradient at Ni is less sure than the known error says. In our repeats of gradients over 0.3 × 10²¹ V/m² that passed our other checks, our DFT code's and VASP's sizes differed by over a quarter at 17 of 48 sites of Ni and 12 of 44 of Ir, against 4% of all others.", "The gradients are those of the magnetic state, whose order, uneven filling of the orbitals or slight distortion can give a site a gradient or an asymmetry that the structure's symmetry forbids. Where it makes a site's atoms differ, the largest is given. An NQR line leaves out the hyperfine field of that order, which would split it.", "The remaining notes are on the crystal's structure and ground state.", "Without a U, the gap in r²SCAN+rVV10 of a compound with moments on an open d shell can be several times too narrow.", "r²SCAN+rVV10 can choose the wrong magnetic order, or give one to a crystal that really has none."], "structure": {"cell": {"a": 10.399, "b": 3.607, "c": 6.087, "beta": 106.73}, "sites": [["Ni", "2a", 0, 0, 0], ["C", "4i", 0.2347, 0, 0.7869], ["N", "4i", 0.1327, 0, 0.8304], ["S", "4i", 0.3812, 0, 0.7349]], "relaxed_in": "r²SCAN+rVV10", "starting_structure": "a measured one from the Crystallography Open Database"}, "values": {"sites": {"Ni": {"Vzz_1e21_V_per_m2": -6.51, "asymmetry": 0.05, "isotope": "61Ni", "quadrupole_coupling_size_MHz": 25.5, "highest_NQR_line_MHz": 12.7}, "C": {"Vzz_1e21_V_per_m2": -2.98, "asymmetry": 0.03}, "N": {"Vzz_1e21_V_per_m2": -3.34, "asymmetry": 0.15, "Vzz_axis": "towards a neighbouring C", "isotope": "14N", "quadrupole_coupling_size_MHz": 1.65, "highest_NQR_line_MHz": 1.3}, "S": {"Vzz_1e21_V_per_m2": 20.5, "asymmetry": 0.12, "isotope": "33S", "quadrupole_coupling_size_MHz": 34.4, "highest_NQR_line_MHz": 17.3}}}, "ground_state": {"method": "r²SCAN+rVV10", "program": "our DFT code", "energy_above_hull_meV_per_atom": 313, "magnetic_order": "antiferromagnetic"}, "notes_on_the_results": {"notes": ["By Löwdin's projections, N's p orbital along the axis of Vzz holds 1.44 electrons, and the two across it 1.24 each on average. These counts move charge from anions to cations, so they compare only between sites with like neighbours, and to about 0.03 electron. In our tests an imbalance of under 0.2 electron followed the gradient poorly."]}, "run_times": {"this_property": ["Our DFT code, r²SCAN+rVV10 single point with electric field gradients (14 atoms, 180 k-points, spin-polarised): 26 s on 16 vCPUs (AMD EPYC).", "Our DFT code, r²SCAN+rVV10 single point (14 atoms, 180 k-points, spin-polarised): 22 s on 16 vCPUs (AMD EPYC).", "Together these used 13 vCPU-minutes."]}}